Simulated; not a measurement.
{"film": "amorphous In–Ga–Zn oxide (In:Ga:Zn = 2:2:1)", "defect": "one added H", "method": "Plane-wave PAW DFT in VASP 6.6.1, with the potentials In_d, Ga_d_GW, Zn, O and H, at 450 eV, in a periodic amorphous cell of about 72 metal atoms, made self-consistent at the one k-point (¼, ¼, ¼). Each run begins with a rough one in PBEsol, which in a charged cell gives a BRMIX warning, as it starts from neutral atoms. Every run is a single point at a structure that r²SCAN relaxed in our DFT code, in a cell that a learned potential had quenched. A defect's structure is a minimum from a search about one site. It needn't be the lowest there, nor its charge the stable one. The cell has one defect for about 100 O, and a uniform background cancels any charge. Its O are matched to the perfect film's by the least movement, which also names any vacant site, and a distance from the defect is from the nearest of that site and its H. r²SCAN and LAK are meta-GGAs, and HSE06 is a screened hybrid. A quadrupole coupling, as NMR sees it, is C_Q = eQV_zz/h, where V_zz is the largest principal value in size of the electric field gradient at the nucleus, with the atoms at rest and no spin. η is that tensor's asymmetry, from 0 to 1, and near 1 the sign of C_Q means little. Q is 2.85783 for ²H, −25.58 for ¹⁷O, 772 for ¹¹⁵In, 107 for ⁷¹Ga and 122 for ⁶⁷Zn, in mb (Pyykkö, Mol. Phys. 116, 1328, 2018), the last good to 8%. The cores are frozen, so their polarisation is left out. The atoms described are any H, any hydroxyl's O, the nearest metal to any H on metal and, where electrons are trapped, the nearby metal or pair of metals whose spheres gain most s electrons in r²SCAN. Beside an H, those must also match the metals that hold the electrons in our DFT code. If that leaves no O or no metal, the most changed one is added, which is that within 4 Å whose 1s level the defect moves most, up or down. In, Ga and Zn count as bonded to O within 2.65, 2.35 and 2.5 Å, and to H within 2.45, 2.2 and 2.25, and H to O within 1.3.", "film's_making": "The film is modelled by 8 cubic, periodic and stoichiometric cells of 168 atoms, with no surface and no hydrogen of their own. A learned potential cooled each from a melt, at 10 K/ps from 1,900 to 700 K, at no pressure. r²SCAN relaxed the cells to zero pressure, though a cube keeps a shear stress of about 1 GPa, and aged them: it put a vacancy (neutral, and +2) or a proton at each O, or a hydride beside each metal atom, relaxed, undid that and relaxed again, and kept any form that was over 0.04 eV lower with no O–O or metal–metal bond. A wider search can still find lower ones. A sputtered or ALD film isn't made so, and its structure may differ.", "known_errors": "Against PySCF's r²SCAN with all electrons in 11 small molecules, the gradients at In, Ga and Zn were on average 10 to 12% too small with the usual potentials, and 2 to 4% with semicore ones, which free the next s and p shells. With either they were about 4% too small at O, and 3% too large at H. In four cells of amorphous InGaZnO₄, semicore potentials raised In's by 10%, Ga's by 9% and Zn's by 4%. No value here is corrected for that. In five defects' cells with the usual potentials, a cutoff of 600 eV or four k-points moved an element's in r²SCAN by under 1% on average. No larger cell was tried, and no second code has repeated a film.", "lab_check": "Against seven measured couplings of Zn, Ga and O in crystalline oxides and hydroxides, r²SCAN's median miss was 20%, which misses our bar of 15%, LAK's 20% and HSE06's 18%. r²SCAN's were 20 to 26% too small at three Ga, 43% at the one Zn, and up to 17% too large at three O. With semicore potentials, which we tried afterwards, its median miss was 18%. We found none at In or H, or in a film.", "series": "Quadrupole couplings: added H atoms in amorphous In–Ga–Zn oxide (In:Ga:Zn = 2:2:1)", "cell": {"name": "cell 1, site 90", "atoms_with_no_defect": "In28 Ga28 Zn14 O98", "side_Å": 12.92, "film's_density_g/cm³": 5.88}, "charge": "+1", "hydrogen_is": "a hydroxyl", "atoms_within_4_Å_of_the_defect_or_described_below,_by_their_numbers_in_this_cell,_xyz_in_Å": "H 168: 0.00 0.00 0.00; O 165: -0.31 -0.12 0.91; O 125: 1.47 0.73 -1.60; O 90: 1.21 -1.95 -0.45; In 16: -0.15 -2.33 1.12; In 11: 2.76 -0.40 -0.33; O 117: -2.04 -1.35 -1.40; In 25: -2.06 1.18 1.59; In 1: 1.11 0.74 2.68; O 160: 2.56 0.95 1.24; O 119: -2.67 1.40 -0.45; Ga 38: -2.36 0.42 -1.97; Zn 60: 0.97 2.58 -1.51; Ga 30: 0.69 0.10 -3.14; O 141: -1.00 0.90 -3.09; O 130: -0.90 0.82 3.25; O 123: 1.00 -2.08 2.87; O 133: -0.61 3.64 -0.71; Ga 49: 1.24 -3.03 -1.94; O 163: 0.64 -1.78 -3.31; In 4: -3.46 -1.76 0.08; O 121: -3.49 -0.46 1.69; O 144: -2.23 -2.74 1.79; O 74: 1.06 2.92 2.50", "about_this_form": ["A wider search in r²SCAN has since found a lower form at this site and charge."], "nuclei": [{"nucleus": "²H of atom 168", "is": "a hydroxyl's H", "neighbours_(and_how_many_O_each_metal_has)": "nearest O at 0.973 and 2.29 Å; its O has In at 2.22 Å (5 O), In at 2.28 Å (6 O), In at 2.42 Å (5 O)", "C_Q_MHz": {"r²SCAN": 0.276, "LAK": 0.276, "HSE06": 0.277}, "η": {"r²SCAN": 0.03, "LAK": 0.03, "HSE06": 0.03}}, {"nucleus": "¹⁷O of atom 165", "is": "a hydroxyl's O", "neighbours_(and_how_many_O_each_metal_has)": "In at 2.22 Å (5 O), In at 2.28 Å (6 O), In at 2.42 Å (5 O); H at 0.973 Å", "from_the_defect_Å": 0.97, "in_the_perfect_film": "In at 2.08 Å (5 O), In at 2.13 Å (5 O), In at 2.13 Å (6 O)", "moved_from_there_Å": 0.53, "in_the_perfect_film_in_r²SCAN": {"C_Q_MHz": 5.21, "η": 0.34}, "C_Q_MHz": {"r²SCAN": -5.66, "LAK": -5.95, "HSE06": -5.65}, "η": {"r²SCAN": 0.52, "LAK": 0.46, "HSE06": 0.54}}, {"nucleus": "¹¹⁵In of atom 16", "is": "the most changed metal within 4 Å", "neighbours": "O at 2.07, 2.11, 2.11, 2.22 and 2.22 Å; nearest metal Ga at 3.27 Å", "from_the_defect_Å": 2.59, "in_the_perfect_film": "O at 2.08, 2.09, 2.13, 2.13 and 2.28 Å; nearest metal Zn at 3.30 Å", "moved_from_there_Å": 0.09, "in_the_perfect_film_in_r²SCAN": {"C_Q_MHz": -249, "η": 0.7}, "C_Q_MHz": {"r²SCAN": 183, "LAK": 181, "HSE06": 195}, "η": {"r²SCAN": 1.0, "LAK": 0.98, "HSE06": 1.0}}], "other_atoms_within_4_Å": {"columns": "the atom (and its neighbours), its distance from the defect in Å, C_Q in MHz in the perfect film in r²SCAN, the same here in r²SCAN, LAK and HSE06, and η here in r²SCAN", "rows": ["O 125 (InGaZn) 2.29 6.14 5.36 4.91 5.57 0.06", "O 90 (In2Ga) 2.34 6.09 5.99 5.63 6.23 0.30", "In 11 (5 O) 2.81 161 160 156 169 0.51", "O 117 (In2Ga) 2.82 4.98 4.82 4.47 5.04 0.57", "In 25 (6 O) 2.86 196 -238 -238 -252 0.36", "In 1 (5 O) 2.99 -215 -333 -331 -353 0.75", "O 160 (In3) 3.00 5.08 5.47 4.99 5.83 0.30", "O 119 (InGaZn) 3.05 -4.64 -4.59 -4.29 -4.82 0.92", "Ga 38 (4 O) 3.11 -11.8 -10.4 -10.5 -10.9 0.99", "Zn 60 (4 O) 3.14 26.2 25.0 25.7 25.5 0.73", "Ga 30 (4 O) 3.22 -16.2 -15.2 -15.3 -15.9 0.35", "O 141 (InGa2) 3.37 5.00 5.04 4.79 5.23 0.43", "O 130 (In2Ga, was In3Ga) 3.47 2.89 4.81 4.45 5.08 0.46", "O 123 (InGaZn) 3.68 5.32 4.62 4.24 4.79 0.67", "O 133 (InGaZn2) 3.76 -2.27 2.33 2.16 2.46 0.83", "Ga 49 (4 O) 3.80 20.3 19.0 19.1 19.8 0.44", "O 163 (In2Ga2) 3.82 -1.82 -2.35 -2.26 -2.39 0.42", "In 4 (5 O) 3.88 -189 -204 -203 -214 0.80", "O 121 (In3Ga) 3.91 -2.16 -1.85 -1.80 -1.91 0.55", "O 144 (In3Ga) 3.96 3.05 3.22 3.17 3.26 0.55", "O 74 (In3Ga) 3.99 -3.24 -3.58 -3.47 -3.69 0.85"]}, "run_times": ["r²SCAN ground state, with core levels and field gradients, in VASP, 2 runs (168 to 169 atoms): 593 to 822 s each on 16 vCPUs (AMD EPYC, Intel Xeon).", "LAK ground state, with core levels and field gradients, in VASP (169 atoms): 747 s on 16 vCPUs (AMD EPYC).", "HSE06 ground state, with core levels and field gradients, in VASP (169 atoms): 3,619 s on 16 vCPUs (AMD EPYC)."]}